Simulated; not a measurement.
{"formula": "ScRh4CuGa2", "space_group": "P4/mmm", "property": "relaxed structure and formation energy", "method": {"name": "r²SCAN", "program": "dft", "known_error": "On alloys and other crystals with few anions or none in our tests, it missed measured formation enthalpies by 0.05 eV per atom and volumes by 1.5% on average. Its competing phases and elements may have used any of our builds. Put on one zero, their energies agreed within 0.13 meV per atom in nine of ten, but about one magnetic run in fifty ended in another state."}, "notes": ["A learned potential took the relaxation's first steps, and DFT finished it. No distortion of lower symmetry was looked for, except any that an order of spins or orbitals brings, so the crystal may be unstable against one.", "The hull is built from a list of measured and predicted phases of these elements, in the same method. Most of those were relaxed by a learned potential and then loosely by DFT, which in a few left the potential's cell as it was.", "In our tests the cohesive energies of 22 transition metals missed by 0.4 eV per atom on average, and a compound carries its elements' errors in proportion.", "The states at the Fermi level are averaged over about 0.1 eV.", "A label such as Ga1 counts that element's sites, in the structure's order.", "The formation energy is relative to hcp Sc (ferromagnetic in r²SCAN, unlike the real metal; the moments lower that metal by about 40 meV per Sc atom), fcc Rh, fcc Cu and α-Ga.", "Our list of phases has no other structure of this formula, so none was compared."], "values": {"formation_energy_eV_per_atom": -0.748, "energy_above_hull_meV_per_atom": 0, "cohesive_energy_eV_per_atom": 5.17, "band_gap_eV": 0.0, "states_at_fermi_level_per_eV_per_atom": 0.37, "unenhanced_sommerfeld_coefficient_mJ_per_K2_per_mol_of_atoms": 0.86, "density_g_per_cm3": 9.86, "volume_Å3_per_atom": 13.88, "magnetic_order": "none", "dimensions_of_bonding": 3, "is_polar": false, "nearest_neighbours_Å": {"Rh–Cu": 2.58, "Rh–Ga": 2.58, "Sc–Rh": 2.66}, "neighbours": {"Sc": "8 Rh at 2.66 Å and 6 Ga at 3.03 Å", "Rh": "2 Cu at 2.58 Å, 4 Ga (2 at 2.58 and 2 at 2.66 Å), 2 Sc at 2.66 Å and 5 Rh (1 at 2.90 and 4 at 3.03 Å)", "Cu": "8 Rh at 2.58 Å and 6 Ga at 3.03 Å", "Ga1": "8 Rh at 2.58 Å, 4 Cu at 3.03 Å and 2 Sc at 3.03 Å", "Ga2": "8 Rh at 2.66 Å, 4 Sc at 3.03 Å and 2 Cu at 3.03 Å"}, "lowest_mixture_of_other_formulas": [{"formula": "ScRh2Ga", "space_group": "Fm-3m", "share_of_atoms": 0.462, "formation_energy_eV_per_atom": -1.038, "structure_is_from": "the Materials Project"}, {"formula": "Rh3CuGa2", "space_group": "P-3m1", "share_of_atoms": 0.404, "formation_energy_eV_per_atom": -0.564, "structure_is_by_analogy": true}, {"formula": "ScRh7", "space_group": "Fm-3m", "share_of_atoms": 0.077, "formation_energy_eV_per_atom": -0.364, "structure_is_from": "Alexandria"}, {"formula": "Cu", "share_of_atoms": 0.058}], "energy_above_that_mixture_meV_per_atom": -14}, "structure": {"cell": {"a": 4.279, "c": 6.064}, "sites": [["Sc", "1a", 0, 0, 0], ["Rh", "4i", 0, 0.5, 0.2611], ["Cu", "1d", 0.5, 0.5, 0.5], ["Ga", "1b", 0, 0, 0.5], ["Ga", "1c", 0.5, 0.5, 0]], "relaxed_in": "r²SCAN", "before_relaxation": {"source": "a calculated one from the Open Quantum Materials Database", "space_group": "P4/mmm", "cell": {"a": 4.318, "c": 6.127}, "sites": [["Sc", "1a", 0, 0, 0], ["Rh", "4i", 0, 0.5, 0.2597], ["Cu", "1d", 0.5, 0.5, 0.5], ["Ga", "1b", 0, 0, 0.5], ["Ga", "1c", 0.5, 0.5, 0]]}}, "notes_on_the_results": {"notes": ["The relaxed crystal is itself among the listed phases, one from OQMD.", "No lower state came from starting with parallel spins."]}, "run_times": {"relaxation_and_ground_state": ["The learned potential PET-MAD, first guess at the structure, which DFT may not use (8 atoms): 13 s on 4 vCPUs (Intel Xeon).", "r²SCAN single point, 5 runs (8 atoms): from 7 s (256 k-points, light settings) to 12 s (256 k-points, spin-polarised, light settings) on 4 vCPUs (AMD EPYC), summing to 52 s.", "r²SCAN relaxation (8 atoms, 360 k-points, 5 steps): 18 s on 4 vCPUs (AMD EPYC).", "r²SCAN relaxation (8 atoms, 768 k-points, 4 steps): 10 s on 16 vCPUs (AMD EPYC).", "r²SCAN single point with band energies (8 atoms, 392 k-points, bands at 193 k-points): 14 s on 4 vCPUs (AMD EPYC).", "Together these used 9.1 vCPU-minutes."]}}